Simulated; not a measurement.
{"formula": "CuScO2", "space_group": "R-3m", "property": "surface energy and band edges", "of": {"face": "(0 1 -1 2)", "termination": "O, with CuSc at 0.57 Å beneath it as cut"}, "method": {"name": "r²SCAN on a slab, with HSE06 for the band edges that are marked so", "program": "dft", "known_error": "In our tests on ten faces, ionisation energies were on average 0.4 eV off in HSE06 and 0.8 in r²SCAN, and up to 1.1 and 1.7 too low (MgO), and seven faces' affinities 0.3 and 0.4 eV off on average, and up to 0.9 and 1.2; the surface energy is untested."}, "notes": ["The cut breaks 10.4 Sc–O (2.12 Å) bonds per nm², for the two new faces together.", "The slab is bare and stoichiometric. A learned potential (PET-OMat) chose its cut and starting positions, from which r²SCAN relaxed it, with its middle held. A reconstruction may have been missed.", "The remaining notes are on the crystal's structure and ground state.", "r²SCAN binds monovalent Cu in oxides too weakly against divalent Cu and the metal, by about 0.1 eV for each Cu atom in our test against measurement. So it makes Cu₂O unstable against CuO and Cu, though the real one is stable.", "r²SCAN puts Cu's and Ag's filled d levels too high, so such a compound's gap is typically 0.8 to 1.5 eV too narrow, and can close."], "values": {"surface_energy_J_per_m2": 0.86, "ionisation_energy_eV": 4.83, "electron_affinity_eV": 2.36, "ionisation_energy_hse06_eV": 5.5, "electron_affinity_hse06_eV": 1.9, "gap_at_face_eV": 2.47, "tensile_surface_stress_averaged_over_directions_N_per_m": 0.5, "outer_atoms_move_out_from_slab_middle_A": {"O": -0.1}}, "structure": {"cell": {"a": 3.216, "c": 17.031}, "sites": [["Cu", "3a", 0, 0, 0], ["Sc", "3b", 0, 0, 0.5], ["O", "6c", 0, 0, 0.107]], "relaxed_in": "r²SCAN", "starting_structure": "a measured one from the Crystallography Open Database", "slab": {"atoms": 32, "thickness_A": 21.2, "surface_cell": {"a": 3.22, "b": 5.97, "gamma": 90.0}}}, "ground_state": {"method": "r²SCAN", "program": "dft", "energy_above_hull_meV_per_atom": 12, "magnetic_order": "none"}, "run_times": {"this_property": ["The learned potential PET-OMat, first guess at the structure, which DFT may not use (4 atoms): 9 s on 4 vCPUs (AMD EPYC).", "The learned potential PET-OMat, screening and relaxations of candidate slabs, 3 runs (at most 128 atoms): from 27 s (1 face) to 2.0 min (12 faces) on 16 vCPUs (Intel Xeon), summing to 3.3 min.", "r²SCAN relaxation in a fixed cell, 8 runs (cell with vacuum): from 22 s (28 atoms, 9 k-points, 4 steps) to 5.8 min (56 atoms, 10 k-points, 6 steps) on 16 vCPUs, summing to 22 min.", "r²SCAN single point, 9 runs: from 7 s (4 atoms, 240 k-points) to 2.3 min (56 atoms, 4 k-points, cell with vacuum) on 4 vCPUs, summing to 6.9 min.", "r²SCAN single point, 7 runs (cell with vacuum): from 17 s (56 atoms, 4 k-points) to 2.6 min (80 atoms, 12 k-points) on 16 vCPUs, summing to 8.4 min.", "r²SCAN single point with band energies, 4 runs (cell with vacuum): from 61 s (32 atoms, 28 k-points, bands at 37 k-points) to 4.1 min (80 atoms, 12 k-points, bands at 20 k-points) on 16 vCPUs, summing to 11 min.", "r²SCAN single point with band energies (4 atoms, 196 k-points, bands at 1 k-point): 3 s on 4 vCPUs (Intel Xeon).", "HSE06 single point with band energies, 2 runs (4 atoms, 196 k-points): 11 s (bands at 1 k-point) and 16 s (bands at 3 k-points) on 16 vCPUs.", "HSE06 single point, 4 runs (cell with vacuum): from 2.0 min (24 atoms, 12 k-points) to 12 min (56 atoms, 4 k-points) on 16 vCPUs, summing to 28 min.", "Together these used 20 vCPU-hours.", "These runs were for 4 cuts of its faces together."]}}